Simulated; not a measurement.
{"formula": "Zr3S", "space_group": "Cmcm", "property": "plasma frequency and Fermi velocity", "method": {"name": "r²SCAN", "program": "The DFT code and BoltzTraP2 26.3.1", "known_error": "In our tests on 28 metals, its plasma frequencies missed the measured ones by 13% in the median and were mostly too high, most of all in the magnets Fe and FeSn, at 1.7 and 2.6 times the measured."}, "notes": ["BoltzTraP2 interpolated the bands from 599 irreducible k-points. The sums over the Fermi surface are at 300 K, without spin–orbit coupling. The plasma frequency is Drude's, unscreened. All electrons are taken to have one mean free path λ, which isn't calculated. Correlations that make electrons heavier are left out."], "caution": "The crystal's structure or ground state is in some doubt; see the notes after the results.", "values": {"plasma_frequency_eV": 2.6, "rms_fermi_velocity_1e5_m_per_s": 3.2, "resistivity_times_mean_free_path_1e-16_ohm_m2": 24.8, "lowest_plasma_frequency_eV": 2.49, "highest_plasma_frequency_eV": 2.68, "resistivity_times_mean_free_path_along_best_axis_1e-16_ohm_m2": 22.8, "resistivity_times_mean_free_path_along_worst_axis_1e-16_ohm_m2": 28.5}, "structure": {"cell": {"a": 3.634, "b": 10.164, "c": 8.474}, "sites": [["Zr", "4c", 0, 0.057, 0.25], ["Zr", "8f", 0, 0.3603, 0.046], ["S", "4c", 0, 0.7702, 0.25]], "relaxed_in": "r²SCAN", "starting_structure": "a calculated one from the Alexandria database"}, "ground_state": {"method": "r²SCAN", "program": "dft", "energy_above_hull_meV_per_atom": 28, "magnetic_order": "none"}, "notes_on_the_results": {"notes": ["The plasma frequency is 2.68 eV along a, 2.62 along b and 2.49 along c, with a root mean square of 2.60.", "The resistivity times λ is 22.8 × 10⁻¹⁶ Ω m² along a, 23.6 along b and 28.5 along c, with a harmonic mean of 24.8.", "The remaining notes are on the crystal's structure and ground state.", "Learned potentials relaxed some other structures of this formula and put them higher, and DFT didn't calculate them, so one may still be lower."]}, "run_times": {"this_property": ["r²SCAN single point with band energies (8 atoms, 288 k-points, bands at 96 k-points): 20 s on 4 vCPUs (AMD EPYC).", "r²SCAN single point with band energies, 4 runs (8 atoms, 288 k-points): from 9 s to 13 s (both of those: bands at 320 k-points) on 16 vCPUs (AMD EPYC), summing to 46 s.", "BoltzTraP2, band interpolation and Boltzmann transport, 3 runs (8 atoms): from 3 s (6 bands, 96 irreducible k-points) to 4 s (7 bands, 599 irreducible k-points) on 4 vCPUs (Intel Xeon), summing to 10 s.", "Together these used 14 vCPU-minutes."]}}